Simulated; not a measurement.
{"material": "amorphous B₃₇N₃₂H₃₁ at 2.405 g/cm³", "family": "covalent amorphous films", "design": {"base": "B", "second": "H", "second_percent": 31, "third": "N", "third_percent": 32, "fourth": null, "fourth_percent": 0, "packing": 86}, "nominal_atomic_percent": {"B": 37.0, "H": 31.0, "N": 32.0}, "method": "One cell of this glass, which learned potentials quenched from the melt and DFT then relaxed. One cell's values scatter about the glass's. Springs hindered gas molecules from forming while it was hot, and where there is Si they also hinder any O from bonding to C or H. The density is an input. So fast a quench leaves far more dangling bonds than a real film has, and the composition may really crystallise or unmix. VASP then calculated the cells in r²SCAN+rVV10 at one k-point, without spin. A cell counts as relaxed if no force is over 0.15 eV/Å. A learned potential proposes how the ions follow a strain or a field, and directions in which it slides are pinned. That can leave one cell's modulus a fifth too high. The moduli are Voigt's averages, an upper bound. Neighbours are counted within 0.4 Å of the sum of their covalent radii but not across four-membered rings, and their means are over the atoms other than hydrogen. The mean bond length averages each kind of bond's median, and leaves out bonds to hydrogen. The formation energy is from the elements' crystals and molecules, whose runs had their own cutoff and k-meshes, with no correction. The electrons' responses are plain r²SCAN's. The spectrum is of independent electrons on a finer mesh, with the empty bands raised by HSE06's shift. The index is at 633 nm, from ε∞ in a finite field, with that spectrum's dispersion. A defect's absorption can pull a cell's index below √ε∞.", "check_against_measurements": {"summary": "Against measurements on deposited films, at their measured densities, this method's mean error, and its root-mean-square error in a change, were: Young's modulus 15% high and 31% (9 cases, and 4 with no value); index 31% high and 76% (10 cases, and 7 with no value); dielectric constant κ 4% low and 23% (13 cases, and 1 with no value). Over amorphous materials of all sorts, they were 1% high and 2% for 50 bond lengths, and 1% high and 13% for 53 coordination numbers. The index did no better than predicting no change. No formation energy or thermal conductivity was compared.", "properties": {"Young's modulus": {"bar": "missed, with an error in a change of 31%, against a bar of 22% and 143% for predicting no change", "least_change_taken_as_resolved": "37%"}, "dielectric constant κ": {"bar": "missed, with an error in a change of 23%, against a bar of 15% and 40% for predicting no change", "least_change_taken_as_resolved": "27%"}, "mean bond length": {"bar": "missed, with an error in a change of 2.7% among films, against a bar of 2% and 22% for predicting no change", "least_change_taken_as_resolved": "4%"}, "mean coordination number": {"bar": "missed, with an error in a change of 13% (15% among films), against a bar of 10% and 69% for predicting no change", "least_change_taken_as_resolved": "17%"}}, "failed": {"refractive index": "an error in a change of 76%, against a bar of 3.5% and 18% for predicting no change"}}, "atoms_in_the_cell": {"B": 48, "H": 40, "N": 42}, "density_g_per_cm3": 2.405, "youngs_modulus_gpa": 228.888, "mean_coordination": 3.656, "mean_bond_length_angstrom": 1.54, "formation_energy_ev_per_atom": -0.529, "pressure_gpa": 15.859, "static_dielectric_constant": 6.486, "refractive_index": 2.269, "bulk_modulus_gpa": 182.694, "shear_modulus_gpa": 88.634, "electronic_dielectric_constant": 4.742, "hse06_gap_between_levels_at_gamma_ev": 2.395, "failures": [], "structure_from_the_learned_potential": {"cubic_cell_side_angstrom": 9.253, "positions_angstrom": {"B": [[2.995, 4.248, 3.319], [6.407, 4.407, 4.935], [0.712, 4.92, 6.509], [8.702, 2.379, 1.743], [2.883, 6.966, 1.615], [3.464, 7.506, 5.188], [7.048, 2.9, 0.042], [2.594, 2.11, 2.397], [7.796, 2.221, 3.948], [4.95, 1.57, 9.102], [3.756, 8.796, 6.97], [7.743, 8.66, 6.564], [7.776, 8.507, 2.777], [8.124, 3.366, 6.932], [8.445, 7.308, 8.635], [0.709, 4.771, 4.735], [8.07, 6.151, 1.477], [1.379, 6.208, 5.433], [8.642, 0.36, 5.423], [8.703, 7.973, 4.917], [4.181, 8.066, 0.093], [4.063, 1.156, 7.645], [5.443, 0.196, 7.694], [4.567, 4.084, 9.078], [6.675, 8.748, 0.554], [0.711, 7.898, 2.225], [2.193, 5.484, 4.002], [6.422, 5.677, 8.919], [3.015, 3.721, 6.948], [5.144, 8.24, 2.448], [6.582, 2.751, 2.676], [2.853, 9.058, 3.052], [0.625, 0.908, 3.385], [2.03, 0.672, 7.931], [4.653, 2.638, 5.816], [0.902, 6.022, 0.625], [5.192, 4.85, 6.908], [6.402, 1.055, 5.613], [4.343, 1.581, 2.339], [0.636, 3.593, 3.134], [0.032, 2.101, 8.713], [3.468, 2.114, 0.922], [3.194, 0.888, 9.115], [2.62, 4.38, 1.353], [1.675, 8.733, 5.356], [4.551, 3.923, 3.121], [7.412, 5.886, 6.627], [6.525, 7.004, 4.555]], "H": [[6.936, 1.611, 3.103], [1.268, 6.048, 6.792], [8.64, 5.023, 8.071], [8.704, 9.121, 0.684], [5.84, 7.516, 8.297], [2.945, 4.012, 5.777], [7.099, 3.278, 6.387], [3.487, 7.501, 8.567], [8.898, 5.212, 4.498], [9.248, 4.393, 2.542], [6.276, 7.884, 5.294], [5.281, 7.439, 6.316], [0.837, 3.557, 4.611], [1.148, 7.889, 9.067], [8.095, 0.264, 8.466], [4.535, 6.593, 3.777], [7.394, 5.514, 2.232], [8.939, 2.851, 6.227], [5.72, 4.79, 1.408], [8.293, 6.661, 3.481], [1.835, 6.32, 3.285], [1.548, 4.365, 8.381], [8.673, 0.226, 6.835], [4.795, 6.453, 1.113], [5.293, 4.82, 3.316], [1.218, 1.47, 1.034], [3.56, 5.567, 8.02], [1.158, 3.116, 7.432], [0.39, 4.941, 0.342], [3.382, 5.497, 5.75], [1.832, 7.962, 7.359], [4.476, 0.812, 4.976], [5.725, 6.321, 2.806], [7.862, 4.266, 3.572], [0.485, 1.491, 6.844], [1.247, 1.551, 5.275], [5.795, 2.888, 7.756], [8.999, 7.21, 6.787], [3.531, 9.109, 0.515], [5.732, 0.976, 0.561]], "N": [[5.174, 1.549, 5.087], [1.999, 3.472, 2.498], [6.909, 5.724, 5.221], [5.406, 7.025, 3.473], [5.577, 8.376, 8.796], [3.661, 2.356, 6.817], [2.234, 8.818, 6.918], [5.61, 2.923, 8.758], [8.039, 7.31, 7.12], [0.372, 1.969, 0.794], [6.586, 8.58, 1.95], [2.899, 8.604, 4.515], [4.321, 7.348, 1.405], [7.389, 2.847, 1.422], [8.078, 2.738, 8.322], [2.354, 5.773, 1.012], [5.152, 2.732, 2.693], [9.095, 2.234, 3.175], [2.012, 1.036, 2.987], [8.549, 4.899, 7.062], [0.791, 0.679, 4.991], [5.417, 5.119, 0.501], [2.13, 8.03, 2.14], [5.289, 3.979, 5.751], [4.311, 7.695, 6.334], [8.04, 8.822, 9.21], [6.222, 5.623, 7.502], [7.8, 7.475, 3.869], [6.509, 0.183, 6.752], [0.882, 1.457, 7.764], [4.308, 0.181, 2.689], [0.736, 7.514, 5.226], [7.58, 6.344, 0.158], [3.985, 4.686, 7.716], [9.131, 9.037, 2.628], [2.909, 6.184, 5.176], [7.642, 1.299, 5.02], [3.423, 3.532, 0.567], [7.159, 3.609, 3.899], [1.594, 4.034, 7.416], [0.676, 7.051, 8.736], [0.086, 6.679, 1.81]]}}, "structure_relaxed_by_dft": {"cubic_cell_side_angstrom": 9.253, "positions_angstrom": {"B": [[2.971, 4.191, 3.355], [6.38, 4.41, 4.914], [0.706, 4.894, 6.484], [8.718, 2.391, 1.743], [2.891, 6.949, 1.596], [3.485, 7.531, 5.203], [7.08, 2.957, 0.048], [2.584, 2.09, 2.322], [7.797, 2.222, 3.943], [5.054, 1.611, 9.21], [3.704, 8.824, 6.995], [7.679, 8.672, 6.594], [7.78, 8.501, 2.764], [8.107, 3.384, 6.936], [8.44, 7.313, 8.636], [0.726, 4.756, 4.744], [8.047, 6.168, 1.475], [1.408, 6.204, 5.395], [8.628, 0.356, 5.417], [8.753, 7.951, 4.842], [4.156, 8.098, 0.118], [4.002, 1.172, 7.751], [5.418, 0.25, 7.754], [4.587, 4.089, 9.064], [6.649, 8.823, 0.545], [0.718, 7.869, 2.241], [2.234, 5.444, 4.038], [6.421, 5.688, 8.914], [3.004, 3.73, 6.966], [5.164, 8.22, 2.444], [6.603, 2.779, 2.675], [2.87, 9.048, 3.049], [0.644, 0.908, 3.377], [1.875, 0.552, 8.009], [4.634, 2.638, 5.862], [0.894, 6.007, 0.627], [5.181, 4.864, 6.9], [6.377, 1.068, 5.612], [4.43, 1.542, 2.265], [0.65, 3.587, 3.122], [0.02, 2.112, 8.706], [3.552, 2.059, 0.874], [3.006, 0.786, 9.146], [2.596, 4.351, 1.253], [1.69, 8.745, 5.364], [4.556, 3.879, 3.143], [7.389, 5.882, 6.622], [6.536, 7.003, 4.553]], "H": [[6.959, 1.609, 3.082], [1.261, 6.047, 6.766], [8.651, 5.055, 8.047], [8.693, 9.107, 0.694], [5.808, 7.533, 8.294], [2.935, 4.015, 5.796], [7.069, 3.271, 6.405], [3.455, 7.526, 8.595], [8.918, 5.2, 4.468], [0.006, 4.399, 2.55], [6.321, 7.921, 5.278], [5.322, 7.69, 6.236], [0.863, 3.542, 4.641], [1.173, 7.867, 9.051], [8.13, 0.286, 8.478], [4.545, 6.586, 3.805], [7.349, 5.554, 2.239], [8.898, 2.849, 6.21], [5.742, 4.815, 1.411], [8.277, 6.66, 3.431], [1.97, 6.2, 3.194], [1.517, 4.391, 8.384], [8.669, 0.244, 6.763], [4.804, 6.446, 1.072], [5.302, 4.793, 3.341], [1.175, 1.391, 0.993], [3.558, 5.571, 8.046], [1.171, 3.1, 7.472], [0.384, 4.918, 0.355], [3.408, 5.524, 5.781], [1.852, 7.888, 7.33], [4.427, 0.796, 5.039], [5.734, 6.305, 2.834], [7.879, 4.266, 3.582], [0.473, 1.568, 6.814], [1.173, 1.562, 5.293], [5.826, 2.863, 7.757], [8.979, 7.232, 6.745], [3.543, 9.135, 0.618], [5.98, 0.999, 0.556]], "N": [[5.133, 1.54, 5.116], [2.006, 3.471, 2.453], [6.895, 5.725, 5.21], [5.414, 7.019, 3.493], [5.553, 8.392, 8.8], [3.66, 2.356, 6.887], [2.188, 8.784, 6.92], [5.668, 2.945, 8.761], [8.023, 7.33, 7.1], [0.36, 1.956, 0.786], [6.604, 8.557, 1.948], [2.908, 8.624, 4.528], [4.329, 7.331, 1.401], [7.416, 2.886, 1.428], [8.099, 2.795, 8.324], [2.354, 5.754, 0.995], [5.174, 2.722, 2.705], [9.109, 2.237, 3.18], [2.033, 1.037, 2.969], [8.551, 4.91, 7.037], [0.773, 0.671, 4.983], [5.422, 5.128, 0.503], [2.14, 7.996, 2.154], [5.26, 3.982, 5.74], [4.324, 7.752, 6.355], [8.033, 8.833, 9.204], [6.219, 5.615, 7.503], [7.797, 7.466, 3.855], [6.49, 0.234, 6.791], [0.825, 1.443, 7.745], [4.338, 0.163, 2.679], [0.76, 7.505, 5.199], [7.582, 6.344, 0.151], [3.979, 4.694, 7.718], [9.145, 9.023, 2.64], [2.947, 6.195, 5.177], [7.616, 1.266, 4.989], [3.451, 3.51, 0.551], [7.169, 3.612, 3.899], [1.577, 4.033, 7.427], [0.668, 7.033, 8.736], [0.085, 6.65, 1.836]]}}, "run_times": ["melt and quenches on learned NEPs in LAMMPS, and an anneal on PET-MAD-S 1.6, 6 runs (126 to 130 atoms): 6,011 to 6,197 s each on 4 vCPUs (AMD EPYC).", "r²SCAN+rVV10 relaxation in VASP, 5 runs (126 to 130 atoms): 467 to 1,145 s each on 16 vCPUs (AMD EPYC, Intel Xeon).", "r²SCAN response to a field in VASP, 3 runs (128 to 130 atoms): 331 to 603 s each on 16 vCPUs (AMD EPYC, Intel Xeon).", "r²SCAN+rVV10 force constants in VASP, with no result: 330 s on 16 vCPUs (Intel Xeon).", "r²SCAN+rVV10 elastic constants in VASP, 5 runs (126 to 130 atoms): 714 to 1,464 s each on 16 vCPUs (AMD EPYC, Intel Xeon).", "HSE06 levels in VASP, 3 runs (128 to 130 atoms): 73 to 80 s each on 16 vCPUs (AMD EPYC, Intel Xeon).", "r²SCAN optical spectrum in VASP, 3 runs (128 to 130 atoms): 215 to 810 s each on 16 vCPUs (AMD EPYC, Intel Xeon).", "r²SCAN+rVV10 force constants in VASP, 2 runs (128 to 130 atoms): 788 to 1,363 s each on 16 vCPUs (AMD EPYC)."]}